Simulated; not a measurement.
{"formula": "Y3Rh3Ga8", "space_group": "Immm", "property": "phonon-limited electrical resistivity", "method": {"name": "Harmonic phonons and their coupling to the electrons by linear response in r²SCAN, without spin–orbit coupling, and then the Boltzmann equation, whose result our own script scales to the converged plasma energy", "program": "dft", "known_error": "In our tests it gave 0.35 to 1.6 times the measured resistivities of 37 compounds, and typically 0.85 times."}, "notes": ["The mesh of phonons stands for a supercell 12 Å wide. The electrons' smearing of 0.4 eV, with which the phonons were calculated, can hide a weak charge-density wave. For the sums over the Fermi surface, the phonons and their coupling were interpolated onto a much denser mesh.", "The resistivity that is given without an axis is the inverse of the conductivity's mean over directions, the mean free path is a mean too, and the plasma energy a root mean square.", "In our tests on 20 superconductors, λ in r²SCAN was typically 1.5 times the value inferred from experiment."], "caution": "Some of these results are doubtful; see the notes after them.", "values": {"resistivity_300K_microohm_cm": 61, "resistivity_by_axis_300K_microohm_cm": {"a": 54, "b": 46, "c": 120}, "resistivity_rise_300K_percent_per_K": 0.36, "resistivity_77K_microohm_cm": 10, "resistivity_of_8nm_wire_along_best_of_three_axes_300K_microohm_cm": 64, "current_weighted_mean_free_path_300K_nm": 3.9, "drude_lifetime_300K_fs": 8.2, "electronic_thermal_conductivity_by_wiedemann_franz_300K_W_per_m_K": 12, "plasma_energy_eV": 3.1, "plasma_energy_by_axis_eV": {"a": 3.3, "b": 3.6, "c": 2.4}, "root_mean_square_fermi_speed_1e6_m_per_s": 0.35, "states_of_both_spins_at_fermi_level_per_eV_per_atom": 0.54, "electron_phonon_coupling_lambda": 0.56, "transport_electron_phonon_coupling": 0.54, "phonon_energy_below_which_half_of_the_transport_coupling_lies_meV": 14, "phonon_energy_below_which_half_of_the_resistivity_at_77K_lies_meV": 13}, "structure": {"cell": {"a": 4.171, "b": 9.724, "c": 12.303}, "sites": [["Y", "2a", 0, 0, 0], ["Y", "4i", 0, 0, 0.3285], ["Rh", "2d", 0.5, 0, 0.5], ["Rh", "4h", 0, 0.2236, 0.5], ["Ga", "8l", 0, 0.2832, 0.122], ["Ga", "8l", 0, 0.3688, 0.3297]], "relaxed_in": "r²SCAN", "starting_structure": "a calculated one from the Materials Project"}, "ground_state": {"method": "r²SCAN", "program": "dft", "energy_above_hull_meV_per_atom": 43, "magnetic_order": "none"}, "notes_on_the_results": {"notes": ["The density of states is averaged over much less than 0.1 eV, and a mean over that range differs from it.", "In μΩ cm, the resistivity is 1207 times the transport coupling, λ_tr, over the square of the plasma energy in eV, times 0.97 for how fully 300 K excites the phonons, and times 0.95 for the rest: the current favours the states that scatter least, and the bands change within kT of the Fermi level. The rise with temperature and the value at 77 K are by Ziman's formula, which at 77 K lay 10 to 80% above the full Boltzmann equation in our tests.", "The wire is a square one along b, the best of three directions at right angles, whose walls scatter every electron diffusely. Wires in other directions may differ: in our two tests on cubic metals, they gave up to 7% more in NiAl, and about twice as much in ReO₃.", "The mean free path isn't scaled to the converged plasma energy, and its convergence with the mesh for the Fermi surface wasn't checked. With an eighth of the points on the mesh for the Fermi surface, the resistivity comes out within 1%, and the wire's differs by under 1%. The full mesh's density of states is within 3% of the converged one. The phonons' own mesh wasn't refined. The phonons were calculated directly at none of the wavevectors that would double the primitive cell, so an instability there could be missed."]}, "run_times": {"this_property": ["r²SCAN single point (14 atoms, 40 k-points): 8 s on 4 vCPUs (AMD EPYC).", "r²SCAN single point (14 atoms, 375 k-points): 9 s on 16 vCPUs (AMD EPYC).", "r²SCAN relaxation (14 atoms, 160 k-points, 3 steps): 10 s on 16 vCPUs (AMD EPYC).", "r²SCAN DFPT electron–phonon coupling with its ground state, Boltzmann resistivity and Eliashberg equations (14 atoms, 243 k-points, 9-point q-mesh, 4,608-point fine k- and q-mesh): 2.4 h on 60 vCPUs (Intel Xeon).", "Together these used 144 vCPU-hours."]}}